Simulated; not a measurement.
{"formula": "CeRh6Si4", "space_group": "P-6m2", "property": "phonon-limited electrical resistivity", "method": {"name": "An attempt at harmonic phonons and their coupling to each spin's electrons by linear response in PBEsol, without spin–orbit coupling", "program": "dft", "known_error": "It leaves out magnons and disorder of the spins, and in our tests it gave 0.24 to 0.79 times the measured resistivities of seven magnets that are ordered at 300 K, and Fe's current a polarisation of 21%, against 77% measured in a film (arXiv:2412.20531), but no crystal in those tests has f electrons among its bands."}, "notes": ["It's in PBEsol since we don't run r²SCAN's linear response on magnets.", "The remaining notes are on the crystal's structure and ground state.", "r²SCAN leaves the 4f electron of trivalent Ce at the Fermi level, which can make an insulator a metal. A partly filled 4f shell has several states in r²SCAN, and a calculation can end in one that is up to 0.1 eV per atom above the lowest."], "caution": "The crystal's structure or ground state is in some doubt; see the notes after the results.", "values": {"resistivity_300K_microohm_cm": null}, "structure": {"cell": {"a": 6.978, "c": 3.788}, "sites": [["Ce", "1a", 0, 0, 0], ["Rh", "3j", 0.5323, 0.4677, 0], ["Rh", "3k", 0.1986, 0.8014, 0.5], ["Si", "1c", "1/3", "2/3", 0], ["Si", "3k", 0.7978, 0.2022, 0.5]], "relaxed_in": "r²SCAN", "starting_structure": "a calculated one from the Open Quantum Materials Database"}, "ground_state": {"method": "r²SCAN", "program": "dft", "energy_above_hull_meV_per_atom": 0, "magnetic_order": "antiferromagnetic", "kind_of_order_is_decided_in_this_method": false}, "notes_on_the_results": {"notes": ["No value is given. PBEsol loses its moments, so the response would be of another state than the ground state's. Either state may be the real one. PBEsol treats the f electrons of Ce as ordinary band electrons, which is wrong where they are nearly localised.", "The remaining notes are on the crystal's structure and ground state.", "The magnetic order is undecided, since the lowest states are too close to rank with confidence. Only some starts reach its moments, and DFT often gives such a metal moments that the real one lacks, so this one's may not be real."]}, "run_times": {"this_property": ["PBEsol single point, 2 runs (22 atoms): 26 s (48 k-points, spin-polarised) and 47 s (7×7×7 k-mesh) on 4 vCPUs (Intel Xeon).", "PBEsol single point (22 atoms, 7×7×7 k-mesh, spin-polarised): 17 s on 16 vCPUs (AMD EPYC).", "PBEsol relaxation (22 atoms, 135 k-points, 5 steps): 18 s on 16 vCPUs (Intel Xeon).", "Together these used 14 vCPU-minutes."]}}